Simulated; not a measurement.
{"formula": "Hf5MnSn2", "space_group": "I4/mcm", "property": "electric field gradients and quadrupole couplings", "method": {"name": "r²SCAN", "program": "dft", "known_error": "In our tests on 74 crystals, none a known magnet or with a U, 83 quadrupole couplings lay typically 10% from the measured ones, but small ones can be far off, and in four salts with nearly degenerate d orbitals Fe's Mössbauer splittings were mostly 1.6 to 3 times too large."}, "notes": ["The gradients are for atoms at rest. Vzz is the tensor's principal value of largest size. A coupling is the size of eQVzz/h, for the isotope's tabulated quadrupole moment Q (Stone, IAEA, INDC(NDS)-0833, 2021). A site's number counts its element's sites in the structure's order.", "Spin–orbit coupling is left out, which can move the gradients at and beside Hf and Sn. In our tests it moved some heavy elements' by next to nothing, and Bi's in Bi₂Se₃ by over half.", "The gradients are those of the magnetic state, whose order, uneven filling of the orbitals or slight distortion can give a site a gradient or an asymmetry that the structure's symmetry forbids. Where it makes a site's atoms differ, the largest is given. An NQR line leaves out the hyperfine field of that order, which would split it.", "The remaining notes are on the crystal's structure and ground state.", "r²SCAN can give a metal moments that are too large, or that the real one lacks, and can choose the wrong order."], "caution": "Some of these results are doubtful; see the notes after them.", "structure": {"cell": {"a": 11.051, "c": 5.482}, "sites": [["Hf", "4b", 0, 0.5, 0.25], ["Hf", "16k", 0.0732, 0.2022, 0], ["Mn", "4a", 0, 0, 0.25], ["Sn", "8h", 0.1636, 0.6636, 0]], "relaxed_in": "r²SCAN", "starting_structure": "a guess, made by putting other elements into another crystal's structure, and relaxing or resizing it with learned potentials"}, "values": {"sites": {"Hf1": {"Vzz_1e21_V_per_m2": 10.5, "asymmetry": 0.0, "isotope": "177Hf", "quadrupole_coupling_size_MHz": 856, "highest_NQR_line_MHz": 183}, "Hf2": {"Vzz_1e21_V_per_m2": 7.74, "asymmetry": 0.64, "isotope": "177Hf", "quadrupole_coupling_size_MHz": 631, "highest_NQR_line_MHz": 129}, "Mn": {"Vzz_1e21_V_per_m2": -0.43, "asymmetry": 0.0, "Vzz_axis": "along c (towards a neighbouring Mn)", "isotope": "55Mn", "quadrupole_coupling_size_MHz": 3.41, "highest_NQR_line_MHz": 1.02}, "Sn": {"Vzz_1e21_V_per_m2": 14.7, "asymmetry": 0.82}}}, "ground_state": {"method": "r²SCAN", "program": "dft", "energy_above_hull_meV_per_atom": 0, "magnetic_order": "ferrimagnetic", "kind_of_order_is_decided_in_this_method": false}, "notes_on_the_results": {"notes": ["By Löwdin's projections, Mn's d orbitals hold 5.74 electrons, and dxy + dx²−y² − (dxz + dyz)/2 − dz² is −0.04, with z along the axis of Vzz. These counts move charge from anions to cations, so they compare only between sites with like neighbours, and to about 0.03 electron. A positive imbalance makes Vzz more positive, but uneven p orbitals, which aren't counted, often outweigh it.", "At Hf1, Hf2 and Sn, a coarser mesh of k-points may change the gradient by up to a quarter, or by 0.04 × 10²¹ V/m² where it is small.", "Where the asymmetry is near 1, Vzz's sign and axis say little.", "The remaining notes are on the crystal's structure and ground state.", "The magnetic order is undecided, since the lowest states are too close to rank with confidence."]}, "run_times": {"this_property": ["r²SCAN single point with electric field gradients, 2 runs (16 atoms, spin-polarised): 2.5 min (320 k-points) and 4.2 min (648 k-points) on 16 vCPUs (Intel Xeon).", "r²SCAN single point (16 atoms, 320 k-points, spin-polarised): 2.4 min on 16 vCPUs (Intel Xeon).", "Together these used 2.4 vCPU-hours."]}}